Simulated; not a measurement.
{"formula": "Mo2O5", "space_group": "Pmmn", "property": "lattice thermal conductivity", "of": {"temperature_K": 300}, "method": {"name": "the phonons' Boltzmann equation with three-phonon, four-phonon and isotope scattering but none by spins, and wave-like tunnelling between branches, on forces from r²SCAN+U+rVV10", "program": "The DFT code, phono3py 4.13 and FourPhonon 1.3, with our own scripts for the force constants", "known_error": "In our test of r²SCAN near 300 K on 44 crystals that are bonded in three dimensions, it lay typically 13% above single crystals' measured values and 50% above polycrystals', and one in ten was off by a factor of 2. None of those was a metal or a magnet, or held hydrogen."}, "notes": ["The conductivity is a mean over directions, for the perfect lattice as it is at 0 K, whether or not that survives to this temperature.", "The force constants were fitted to the forces in 100 randomly displaced supercells, with Born charges found by perturbation theory with PBEsol+U, on the crystal as relaxed in that, with a U of 4.38 eV on Mo.", "The forces are those of the antiferromagnetic state that was calculated, at 0 K. Heat that the spins carry is left out, and so is their scattering of phonons. That scattering would lower the lattice's part, above all where the spins are disordered. In our test at 300 K, MnF₂, MnO and MnTe, and NiO and Fe₂O₃ with a U, came out at 0.7 to 1.4 times their measured conductivities, but Cr₂O₃ at 3.4 times.", "The strongest bonds set the cubic forces' share, which says little of a loosely held atom.", "The carriers' medians are weighted by the heat that each mode carries, and that of the free path needn't be the product of the other two. These medians follow whichever modes still carry the heat, so more scattering can raise them.", "Branches are counted from the lowest at each wavevector.", "The phonons' mesh has 429 wavevectors, and a listed mode's share of the heat is that of all its equivalent wavevectors together. The modes nearest Γ also stand for the longer waves that the mesh misses, so their shares, and those of the lowest frequencies, depend on the mesh.", "Tunnelling between branches is in the conductivity, and is left out of the shares of the heat and of the medians.", "An element's sites are numbered in the order in which the structure lists them.", "The heat capacity and the diffusivity too are the vibrations' alone.", "Wavevectors q are in the reciprocal axes of the conventional cell.", "The remaining notes are on the crystal's structure and ground state.", "r²SCAN+U+rVV10 can choose the wrong magnetic order, or give one to a crystal that really has none.", "A U can give moments to a compound with one d electron that really has none, as it does the metal SrVO₃, and VO₂, whose ions really pair."], "caution": "The crystal's structure or ground state is in some doubt; see the notes after the results.", "structure": {"origin_choice": 2, "cell": {"a": 3.867, "b": 12.201, "c": 4.031}, "sites": [["Mo", "4e", 0.25, 0.0984, 0.1066], ["O", "2a", 0.25, 0.25, 1.018], ["O", "4e", 0.25, 0.0972, 0.5287], ["O", "4e", 0.25, 0.5677, 0.9937]], "relaxed_in": "r²SCAN+U+rVV10 (U = 2.7 eV on Mo)", "starting_structure": "a calculated one from the Materials Project"}, "values": {"conductivity_W_per_m_K": 11, "conductivity_by_axis_W_per_m_K": {"a": 14, "b": 9.2, "c": 8.9}, "isotopically_pure_conductivity_W_per_m_K": 11, "conductivity_in_100_nm_grains_W_per_m_K": 6.9, "conductivity_by_axis_within_one_100_nm_grain_W_per_m_K": {"a": 8.9, "b": 5.8, "c": 6.1}, "frequency_below_which_heat_is_carried_in_100_nm_grains_cm-1": {"50%": 107, "90%": 517}, "percent_of_heat_by_the_lowest_three_branches_in_100_nm_grains": 41, "lattice_thermal_diffusivity_mm2_per_s": 4.8, "isochoric_heat_capacity_MJ_per_m3_K": 2.24, "heat_carriers": {"median_free_path_nm": 34, "median_speed_km_per_s": 3.0, "median_lifetime_ps": 9.9, "percent_of_heat_capacity_that_carries_half_the_heat": 1.6}, "frequency_below_which_heat_is_carried_cm-1": {"50%": 79, "90%": 330}, "percent_of_heat_by_frequency_cm-1": {"0 to 100": 62, "100 to 200": 23, "200 to 300": 4, "300 to 400": 3, "400 to 500": 1, "500 to 600": 2, "600 to 700": 2, "over 700": 3}, "percent_of_heat_by_branch": {"1": 22, "2": 20, "3": 11, "4": 7, "5": 12, "6": 3, "7 to 42": 24}, "modes_that_carry_the_most_heat": [{"branch": 2, "at": "q = (1/13, 0, 0)", "equivalent_wavevectors": 2, "frequency_cm-1": 20, "speed_km_per_s": 3.0, "lifetime_ps": 230, "percent_of_heat": 3.0}, {"branch": 2, "at": "q = (1/13, 1/3, 1/11)", "equivalent_wavevectors": 8, "frequency_cm-1": 51, "speed_km_per_s": 4.0, "lifetime_ps": 26, "percent_of_heat": 2.5}, {"branch": 3, "at": "q = (1/13, 0, 0)", "equivalent_wavevectors": 2, "frequency_cm-1": 50, "speed_km_per_s": 7.1, "lifetime_ps": 34, "percent_of_heat": 2.4}, {"branch": 5, "at": "q = (0, 1/3, 0)", "equivalent_wavevectors": 2, "frequency_cm-1": 68, "speed_km_per_s": 6.0, "lifetime_ps": 28, "percent_of_heat": 2.2}, {"branch": 1, "at": "q = (0, 0, 1/11)", "equivalent_wavevectors": 2, "frequency_cm-1": 23, "speed_km_per_s": 2.9, "lifetime_ps": 150, "percent_of_heat": 2.2}, {"branch": 2, "at": "q = (1/13, 1/3, 0)", "equivalent_wavevectors": 4, "frequency_cm-1": 45, "speed_km_per_s": 4.5, "lifetime_ps": 31, "percent_of_heat": 2.2}, {"branch": 1, "at": "q = (0, 1/3, 1/11)", "equivalent_wavevectors": 4, "frequency_cm-1": 32, "speed_km_per_s": 2.8, "lifetime_ps": 78, "percent_of_heat": 2.1}, {"branch": 5, "at": "q = (1/13, 1/3, 0)", "equivalent_wavevectors": 4, "frequency_cm-1": 75, "speed_km_per_s": 5.3, "lifetime_ps": 20, "percent_of_heat": 1.9}], "heat_capacity_weighted_anharmonic_linewidth_percent_of_frequency": 1.3, "cubic_forces_at_classical_thermal_displacements_percent_of_harmonic": 15, "four_phonon_percent_of_heat_carrying_phonons_scattering": 7, "tunnelling_percent_of_conductivity": 2}, "ground_state": {"method": "r²SCAN+U+rVV10", "program": "dft", "energy_above_hull_meV_per_atom": 63, "magnetic_order": "antiferromagnetic"}, "notes_on_the_results": {"notes": ["The conductivity would be 8% higher without four-phonon scattering, and 1% lower in the relaxation-time approximation.", "Our own correction for the longest sound waves, which phono3py's mesh samples poorly, gives 12% of the conductivity.", "The grains' walls are taken to scatter every phonon. The conductivity in grains includes 0.22 W/(m K) of tunnelling, which was calculated again with the walls' scattering added to the modes' widths. The values by axis within one grain include tunnelling.", "By the fitted force constants, the lowest optical mode at Γ is 44 cm⁻¹, moving the atoms mostly along a, with 69% of its kinetic energy on Mo and 31% on O (18% on O2 and 13% on O3); and the lowest mode of the waves that double the cell, at q = (0, 1/2, 0), is 30 cm⁻¹, moving the atoms mostly along a, with 70% of its kinetic energy on Mo and 30% on O (15% on O2 and 12% on O3). Under 40 cm⁻¹ the fit can be off by tens of cm⁻¹, and can hide a weak instability. A mode can be low because its atoms are heavy, so these shares needn't show which atom is held most loosely.", "A separate calculation of its harmonic spectrum, by frozen waves, found no imaginary mode at its own wavevectors.", "The remaining notes are on the crystal's structure and ground state.", "The crystal's strongest bonds, judged by their lengths, formed layers before its relaxation, and now form a three-dimensional network.", "A U works against bonds between atoms of Mo or W, and favours moments in their place. In this crystal, atoms of Mo or W have moments, and their polyhedra share edges or faces. Not all such neighbours really bond. But if these do, their moments, their couplings and the gap may be false, and a form with shorter bonds may be more stable. An oxide may also seem much more stable than it is: of 36 with such moments, the U lowered the energy above the hull in 28, and by over 100 meV per atom in 11.", "The gap in r²SCAN+U+rVV10 may be too narrow, but a U on Mo or W can also open a gap in a crystal that is really a metal."]}, "run_times": {"this_property": ["Drawing of randomly displaced supercells: 2 s on 4 vCPUs (AMD EPYC).", "r²SCAN+U+rVV10 single point, 104 runs (spin-polarised): from 16 s (56 atoms, 2×2×2 k-mesh) to 71 s (70 atoms, 18 k-points) on 16 vCPUs (AMD EPYC), summing to 60 min.", "PBEsol+U single point, 4 runs (14 atoms, spin-polarised): from 8 s to 11 s (both of those: 50 k-points) on 4 vCPUs (AMD EPYC), summing to 36 s.", "PBEsol+U single point (14 atoms, 196 k-points, spin-polarised): 11 s on 16 vCPUs (AMD EPYC).", "PBEsol+U search for the lowest filling of the orbitals, 2 runs (14 atoms, 12 k-points, spin-polarised, light settings): 5 to 13 s each on 4 vCPUs (AMD EPYC).", "PBEsol+U relaxation (14 atoms, 50 k-points, spin-polarised, 7 steps): 10 s on 16 vCPUs (AMD EPYC).", "PBEsol+U single point with band energies, 3 runs (14 atoms, 196 k-points, spin-polarised): from 10 s (bands at 23 k-points) to 17 s (bands at 108 k-points) on 16 vCPUs (AMD EPYC), summing to 39 s.", "PBEsol+U DFPT permittivity and Born charges with their ground state (14 atoms, 120 k-points, further k-points of its own for the field's response, spin-polarised): 52 s on 16 vCPUs (AMD EPYC).", "phono3py and FourPhonon, phonon Boltzmann transport with three-phonon scattering and randomly sampled four-phonon processes, after a fit of force constants to given forces (14 atoms, 429 three-phonon q-points): 4.7 min on 16 vCPUs (Intel Xeon).", "Together these used 18 vCPU-hours."]}}